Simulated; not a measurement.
{"formula": "C11H17NO", "space_group": "C2", "property": "spin–orbit splittings at the band edges", "method": {"name": "r²SCAN with spin–orbit coupling", "program": "dft", "known_error": "In our tests on 11 semiconductors with no atom heavier than tellurium, r²SCAN's split-off energies were typically 5% under the measured ones (in Carrier and Wei, arXiv:cond-mat/0403409), while its gaps are usually too narrow, and its spin splittings have had only one test against measurement (Sakano et al., arXiv:1205.3005)."}, "notes": ["The bands, and so the gap, were made self-consistent with spin–orbit coupling, with no atom moved.", "Coordinates of k are in the reciprocal axes of the conventional cell.", "The remaining notes are on the crystal's structure and ground state.", "In a crystal of molecules, the gap in r²SCAN+rVV10 was typically 35 to 45% narrower than by G₀W₀ in our tests."], "values": {"r²SCAN_gap_without_the_coupling_eV": 4.02, "r²SCAN_gap_with_the_coupling_eV": 4.02, "valence_top_at": "zone-boundary point k = (0, 0, 0.5)", "conduction_bottom_at": "Γ", "valence_spin_splitting_meV": 0, "valence_spin_splitting_coefficient_α_eV_Å": "under 0.05", "conduction_spin_splitting_meV": 0, "conduction_spin_splitting_coefficient_α_eV_Å": "under 0.05"}, "structure": {"cell": {"a": 16.202, "b": 5.903, "c": 11.077, "beta": 111.15}, "sites": [["C", "4c", 0.0725, 0, 0.3614], ["C", "4c", 0.0869, 0.6193, 0.4375], ["C", "4c", 0.0936, 0.619, 0.1761], ["C", "4c", 0.117, 0.3113, 0.8587], ["C", "4c", 0.1223, 0.1255, 0.9386], ["C", "4c", 0.1572, 0.3042, 0.7671], ["C", "4c", 0.1625, 0.7409, 0.2893], ["C", "4c", 0.1676, 0.9327, 0.9254], ["C", "4c", 0.2027, 0.111, 0.7532], ["C", "4c", 0.2067, 0.9249, 0.8324], ["C", "4c", 0.2504, 0.6082, 0.343], ["H", "4c", 0.0088, 0.9644, 0.2837], ["H", "4c", 0.0216, 0.5772, 0.3652], ["H", "4c", 0.0328, 0.7185, 0.137], ["H", "4c", 0.0584, 0.0524, 0.4467], ["H", "4c", 0.0773, 0.6753, 0.5255], ["H", "4c", 0.0775, 0.4535, 0.2055], ["H", "4c", 0.0821, 0.4628, 0.8681], ["H", "4c", 0.0918, 0.132, 1.0112], ["H", "4c", 0.1056, 0.1392, 0.3326], ["H", "4c", 0.1187, 0.5911, 0.0983], ["H", "4c", 0.1281, 0.4686, 0.4583], ["H", "4c", 0.1538, 0.4509, 0.7063], ["H", "4c", 0.1742, 0.7882, 0.9886], ["H", "4c", 0.179, 0.9031, 0.2554], ["H", "4c", 0.2082, 0.1999, 0.5701], ["H", "4c", 0.2165, 0.8521, 0.537], ["H", "4c", 0.2419, 0.7747, 0.8219], ["O", "4c", 0.2358, 0.3849, 0.3769], ["N", "4c", 0.1308, 0.8022, 0.395]], "relaxed_in": "r²SCAN+rVV10", "starting_structure": "a measured one from the Crystallography Open Database"}, "ground_state": {"method": "r²SCAN+rVV10", "program": "dft", "energy_above_hull_meV_per_atom": 135, "magnetic_order": "none"}, "notes_on_the_results": {"notes": ["Without the coupling, neither edge is a threefold level that lies clear of the other bands, so no split-off energy is given.", "Spins at the valence edge: the band's two branches lie within 1 meV of each other. Near the zone-boundary point k = (0, 0, 0.5) they have no splitting that is linear in k, or one with a coefficient under 0.05 eV Å.", "Spins at the conduction edge: the band's two branches lie within 1 meV of each other. Near Γ they have no splitting that is linear in k, or one with a coefficient under 0.05 eV Å.", "The remaining notes are on the crystal's structure and ground state.", "Its volume ends 7% smaller than in the measured structure from which it began. The calculation leaves out thermal and zero-point expansion."]}, "run_times": {"this_property": ["r²SCAN single point, 2 runs (60 atoms): 11 s (24 k-points) and 21 s (100 k-points) on 16 vCPUs (AMD EPYC).", "r²SCAN single point with band energies, 2 runs (60 atoms, 24 k-points): 15 s (bands at 21 k-points) and 23 s (bands at 62 k-points) on 16 vCPUs (AMD EPYC).", "r²SCAN+SOC single point with band energies (60 atoms, 24 k-points, with a search for the band edges over many further k-points): 2.1 min on 16 vCPUs (AMD EPYC).", "Together these used 53 vCPU-minutes."]}}